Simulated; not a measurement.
{"step": "Mo(OH)Cl* → MoCl* + OH*", "face": "β-Mo₂N(001)", "about": "Part of a network of reactions for the thermal atomic layer deposition of Mo2N on itself. The slab was cut from the crystal at rev-vdW-DF2's lattice (a = 4.244, c = 7.987 Å), and is 10.3 Å thick, with its lowest 67% of atoms held and Mo and N outermost. In rev-vdW-DF2 it had the lowest surface energy of 12 endings with the film's own formula, of 8 low-index faces that aren't polar, each in its smallest cell. In rev-vdW-DF2's tests of this slab with Cl, CO and an adatom, a finer k-mesh than the energies' moved an energy of adsorption by up to 0.03 eV (1.3%), a wider cell (where the site was the same) by 0.01 eV (0.4%), and more held layers by 0.01 eV (0.6%), where the percentages are of those energies' mean size. In rev-vdW-DF2 3.5% of the bulk crystal's phonon modes are imaginary, down to 125i cm⁻¹, so it may distort, though this slab didn't. By that functional's static energies this ending would take up more N wherever the film is stable, so a lone fragment here binds to a face that would probably be partly covered. Vibrations are taken on a rigid slab, so by the reduced mass the stretch of a bond to one of its N, other than H's, can be a quarter or more too low. The film is taken to be this form of the crystal, though it may grow in another, or be amorphous.", "method": "Plane-wave PAW DFT in our DFT code. rev-vdW-DF2 made the structures and vibrations, from starts that learned potentials proposed, and r²SCAN+rVV10, optB88-vdW and RPBE are single points on those structures. optB88-vdW is close kin to rev-vdW-DF2, so their agreement shows little, and RPBE has no dispersion, so it binds large fragments too weakly. A star marks what is adsorbed. Each fragment is alone in its cell on a clean face, where a film that grows is crowded and rough. Energies are electronic, with no zero-point energy unless they say so. The slab is Mo72N36, with its lowest 72 atoms held, in a cell of 1.08 nm² by 27.5 Å, with a dipole correction. Its k-mesh is 2×2 shifted for structures and 3×3 shifted for energies, which are extrapolated from a Gaussian smearing of 0.2 eV. Each energy had a search for lower electronic states. rev-vdW-DF2's also tested for a magnet, and the other methods have spin only where it found one. Wavenumbers are with the slab held still, so by the reduced mass the stretch of a bond to one of its atoms is too low, by up to about half where that atom is much the lighter. Reactants and products are each at their lowest found, and apart, from runs that aren't among those timed here. Atoms count as bonded within 1.22 times the sum of their covalent radii plus 0.1 Å, and hollows of different stacking aren't told apart.", "search": "The learned potential PET-MAD began 18 scans and 40 guesses with the bonds half made, and refined the lowest, which it also tried at 24 other places. Another learned potential climbed from 32 copies of the lowest tops. DFT tried 3 of the lowest paths, and a lower one may exist. Moves between sites and conformers are taken to be faster than the step. One calculator jumped between all these structures, which is the likely cause of any warning on its trajectory's energy.", "known_errors": ["Against 15 barriers of small molecules on Ru, Rh, Ir and NiAl, derived from measurements (three are those of functionals that match molecular beams, one of them RPBE), the mean absolute error was 0.41 eV (46% of the mean size) in rev-vdW-DF2, 0.50 (55%) in r²SCAN+rVV10, 0.35 (39%) in optB88-vdW and 0.16 (18%) in RPBE. On average rev-vdW-DF2 put the 7 from the gas 0.56 eV (77%) too low, the 5 splittings on the surface 0.29 eV (31%) too low and the 3 recombinations 0.28 eV (22%) too high. In rev-vdW-DF2, 29 differences between them of over 0.2 eV (0.87 on average) were 58% off, and 86% had the right sign. So rev-vdW-DF2 missed our pass mark (0.2 eV and 25%, with differences under 50% off and 85% right in sign). RPBE met it. Trends between faces are barely tested. No measured case had a halogen, a precursor or a large ligand, or was on Mo or a silicide.", "In all 26 whole reactions that were checked against tabulated enthalpies (of metal halides, carbonyls and RuO₄), all four methods put the way from the gaseous precursor to the film too far uphill, by a mean 1.6 to 1.9 eV a molecule (47% to 57% of the mean size). Their spread doesn't show this error, and how it's shared among the steps is unknown.", "A random 162 steps were searched again on PET-MAD alone, about three times as hard and from another seed. In rev-vdW-DF2 its top was over 0.1 eV lower (about 14% of a typical barrier) in 24, and that much higher in 11. Only 10 of the lower ones were converged saddles that lead to the products, and those were at most 0.5 eV lower.", "As a test of the program alone, VASP made r²SCAN+rVV10 single points on the same structures for 1099 steps of smaller fragments without spin. Its barriers differed from our DFT code's by a mean 0.004 eV (0.6% of their mean size), and by at most 0.03."], "outcome": "The top is a saddle that was converged on DFT's forces, with a negative curvature along its mode. DFT relaxations from its two sides gave the structures before and after it. Those could stop at 0.05 eV/Å, so either may be a shelf and no true minimum.", "top_above_the_reactants_eV": {"rev-vdW-DF2": 1.12, "r²SCAN+rVV10": 1.14, "optB88-vdW": 1.14, "RPBE": 0.89, "range": "0.25 eV, 23% of their mean size (0.02 eV without RPBE)"}, "reaction_energy_eV": {"rev-vdW-DF2": 0.74, "r²SCAN+rVV10": 0.8, "optB88-vdW": 0.78, "RPBE": 0.58, "range": "0.22 eV, 30% of their mean size (0.06 eV without RPBE)", "signs": "agree"}, "rates": {"about": "By transition-state theory, at kT/h over the highest in free energy of the top and the two sides, with no tunnelling, diffusion or count of equivalent paths. Where two fragments meet, a constant is per site, and is to be multiplied by both coverages. The adsorbate's atoms vibrate harmonically on a rigid slab, with imaginary modes and those under 50 cm⁻¹ raised to that, which understates the entropy of what is loosely bound.", "°C": [200, 300, 400], "forward": {"rev-vdW-DF2_zero_point_change_to_the_top_eV": -0.05, "rev-vdW-DF2_prefactor_over_the_top_at_300_°C_per_s": "5.1e+13", "log10_rate_constant_per_s": {"rev-vdW-DF2": [2.2, 4.3, 5.7], "r²SCAN+rVV10": [2.0, 4.1, 5.6], "optB88-vdW": [2.0, 4.1, 5.5], "RPBE": [4.7, 6.3, 7.5], "range": [2.7, 2.2, 2.0], "range_without_RPBE": [0.2, 0.2, 0.2]}}, "backward": {"rev-vdW-DF2_zero_point_change_to_the_top_eV": -0.03, "rev-vdW-DF2_prefactor_over_the_top_at_300_°C_per_s": "7.1e+12", "log10_rate_constant_per_s": {"rev-vdW-DF2": [9.0, 9.7, 10.2], "r²SCAN+rVV10": [9.5, 10.1, 10.5], "optB88-vdW": [9.2, 9.8, 10.3], "RPBE": [9.8, 10.4, 10.8], "range": [0.8, 0.7, 0.6], "range_without_RPBE": [0.5, 0.4, 0.3]}}}, "in_rev-vdW-DF2": {"apart": {"Mo(OH)Cl*": "Mo to 4 Mo; Cl to 1 Mo; O to 1 Mo", "MoCl*": "Mo to 5 Mo", "OH*": "O to 2 Mo"}, "along_the_path": {"before": {"eV_against_the_top_on_the_structures_mesh": -0.65, "parting_Mo1–O3_Å": 2.03, "bonded": "Mo to 4 Mo; O to 1 Mo"}, "top": {"eV_against_the_top_on_the_structures_mesh": 0.0, "parting_Mo1–O3_Å": 3.12, "bonded": "Mo to 5 Mo; O to 1 Mo"}, "after": {"eV_against_the_top_on_the_structures_mesh": -0.44, "parting_Mo1–O3_Å": 3.63, "bonded": "Mo to 5 Mo; O to 2 Mo"}}, "at_the_top": {"bonds_to_the_slab_Å": {"Mo1–Mo(s)": [2.45, 2.56, 2.58, 2.78, 3.36], "O3–Mo(s)": [2.01]}, "own_bonds_Å": {"Mo1–Cl2": 2.28, "O3–H4": 0.98}, "bader_charge_e": -0.65, "bader_charges_e": {"Mo1": 0.48, "Cl2": -0.57, "O3": -1.1, "H4": 0.54}, "work_function_eV": {"clean": 4.15, "with_it": 4.88}, "d_band_centre_of_the_bonded_atoms_when_clean_eV": -0.33, "largest_move_of_a_slab_atom_Å": 0.15, "wavenumbers_cm-1": "117i 41 47 121 147 156 170 351 385 478 693 3626", "structure_Å": "Mo1 0.00 0.00 1.28; Cl2 0.25 0.19 3.54; O3 -2.43 -1.94 1.61; H4 -2.03 -2.63 2.18; Mo(s) -0.06 -0.09 -2.08; Mo(s) 1.38 1.32 -0.24; Mo(s) -1.66 -1.64 -0.22; Mo(s) 1.31 -1.64 -0.22; Mo(s) -1.56 1.35 -0.23"}}, "run_times": ["a search for a fragment's poses with the learned potential PET-MAD (112 atoms): 1,329 s on 16 vCPUs (Intel Xeon).", "a search for a step's saddles with the learned potential PET-MAD (112 atoms): 810 s on 16 vCPUs (AMD EPYC).", "rev-vdW-DF2 search for a saddle and its ends in our DFT code, with the learned potential PET-MAD choosing the steps (112 atoms): 1,523 s on 16 vCPUs (AMD EPYC).", "rev-vdW-DF2 relaxation of a slab in our DFT code (108 atoms): 56 s on 16 vCPUs (AMD EPYC).", "rev-vdW-DF2 single point on a slab in our DFT code, with a search for lower electronic states, 3 runs (108 to 112 atoms): 31 to 1,487 s each on 16 vCPUs (AMD EPYC, Intel Xeon).", "r²SCAN+rVV10 single point on a slab in our DFT code, with a search for lower electronic states, 2 runs (108 to 112 atoms): 227 to 246 s each on 16 vCPUs (AMD EPYC).", "optB88-vdW single point on a slab in our DFT code, with a search for lower electronic states, 2 runs (108 to 112 atoms): 95 to 237 s each on 16 vCPUs (Intel Xeon).", "RPBE single point on a slab in our DFT code, with a search for lower electronic states, 2 runs (108 to 112 atoms): 102 to 122 s each on 16 vCPUs (Intel Xeon).", "searches for saddles and their ends with a learned potential, and not DFT (112 atoms): 27 s on one shared H100.", "rev-vdW-DF2 force constants of an adsorbate by finite differences in our DFT code (112 atoms): 757 s on 16 vCPUs (Intel Xeon)."]}